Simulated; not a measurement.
{"formula": "BiAsS3", "space_group": "Pnma", "property": "refractive index and optical absorption", "method": {"name": "r²SCAN+rVV10 by independent particles, moved to HSE06's gap, without excitons, local fields, phonons or spin–orbit coupling", "program": "dft", "known_error": "In our tests on 54 crystals with direct gaps over 1.2 eV, it missed the refractive index measured below the gap by 3% on average, while Abbe numbers were about a quarter too high, and absorption near the edge was often only half the measured."}, "notes": ["Local fields would lower the index and the absorption most for light polarised perpendicular to its chains. If p, d or f levels of Bi form a band edge, spin–orbit coupling mixes them, which can brighten a weak or forbidden transition, though not one that parity forbids, and can shrink the spread between polarisations.", "The onsets share the error of HSE06's gap. In our tests on 150 semiconductors to which it gave 1 to 4 eV, HSE06 missed the measured gap by 0.3 eV on average, and was up to about 1 eV too narrow in ionic ones.", "Coordinates of k are in the reciprocal axes of the conventional cell.", "The remaining notes are on the crystal's structure and ground state.", "With spin–orbit coupling a gap in r²SCAN+rVV10 is usually too narrow, so it needn't be nearer the real one than the gap without."], "caution": "Some of these results are doubtful; see the notes after them.", "structure": {"cell": {"a": 9.406, "b": 3.783, "c": 13.197}, "sites": [["Bi", "4c", 0.0041, 0.25, 0.1391], ["As", "4c", 0.1549, 0.25, 0.5696], ["S", "4c", 0.1611, 0.25, 0.973], ["S", "4c", 0.3028, 0.25, 0.7099], ["S", "4c", 0.4859, 0.25, 0.1263]], "relaxed_in": "r²SCAN+rVV10", "starting_structure": "a calculated one from the Alexandria database"}, "values": {"refractive_index_at_long_wavelengths": 3.61, "electronic_permittivity": 13.0, "refractive_index_at_589_nm": 4.48, "refractive_index_at_589_nm_by_polarisation": {"along a": 4.19, "along b": 4.96, "along c": 4.26}, "birefringence_at_long_wavelengths": 0.444, "birefringence_at_589_nm": 0.767, "abbe_number": null, "onset_of_direct_absorption_at_1_per_μm_eV": 1.64, "onset_above_band_gap_eV": 0.23, "onset_of_direct_absorption_at_10_per_μm_eV": 1.95, "direct_absorption_at_589_nm_per_μm": 12, "efficiency_of_an_ideal_solar_cell_0.5_μm_thick_by_direct_absorption_percent": 25.8}, "ground_state": {"method": "r²SCAN+rVV10", "program": "dft", "energy_above_hull_meV_per_atom": 49, "magnetic_order": "none"}, "notes_on_the_results": {"notes": ["Every transition is moved up by 0.38 eV, which makes the least direct gap 1.46 eV, as in HSE06. The band gap in HSE06 is 1.41 eV, and without phonons nothing is absorbed between the two.", "The transition across r²SCAN+rVV10's least direct gap, at a point near k = (0.39, 0, 0), is weak: its Kane energy 2|p|²/m is 0.12 eV, as a mean over polarisations (0.00 along a, 0.00 along b and 0.35 along c). The first transition at that point whose mean Kane energy is 1 eV or more lies 0.85 eV higher.", "Some polarisation reaches 1 per μm at 1.56 eV, and at 1.83 eV all of them do, a spread of 0.27 eV. By axis, it is first reached at 1.56 eV along a, 1.83 eV along b and 1.71 eV along c.", "Up to 8 eV, the mean ε₂, smoothed, has peaks of 20 at 3.2 eV and 24 at 3.8 eV.", "Light of 589 nm lies above the direct gap, so the index there is the real part of a complex one, which we haven't tested and which can change fast with the wavelength. The mean index rises by 0.2424 from 656 to 486 nm, for an Abbe number of 14.4, which doesn't count, since the crystal absorbs at or near those wavelengths.", "Sunlight (AM1.5G) offers 32.5 mA/cm² above the band gap of 1.41 eV, of which a film 500 nm thick on a mirror, with no reflection at its front, absorbs 25.3 by direct transitions. With only the radiative loss of a perfect absorber with that gap, a film's efficiency would be 25.8%.", "Spin–orbit coupling, which is left out, narrows the least direct gap by 0.12 eV, and may move the onsets by as much.", "The remaining notes are on the crystal's structure and ground state.", "Spin–orbit coupling narrows the gap in r²SCAN+rVV10 little, if at all. In our tests on such compounds of Pb, Bi or Po, that gap was typically 20 to 30% narrower than HSE06's, which may itself be too wide."]}, "run_times": {"this_property": ["HSE06 single point with band energies (20 atoms, 32 k-points, bands at 7 k-points): 34 s on 32 vCPUs (AMD EPYC).", "r²SCAN+rVV10 single point with independent-particle optics, 2 runs (20 atoms, 48 k-points): 40 s (1 k-point for the optics, 30 empty bands) and 12 min (87 empty bands) on 4 vCPUs (AMD EPYC).", "Together these used 68 vCPU-minutes."]}}